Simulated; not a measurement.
{"material": "amorphous SiO₂/largely crystalline HfO₂ with an oxide layer of 75% Ge and 25% In", "family": "dipole layers between amorphous silica and largely crystalline hafnia", "design": {"dopant": "In", "codopant": "Ge", "share": 75}, "added_cations_1e14_per_cm2": {"Ge": 5.44, "In": 1.81}, "method": "Learned potentials made this structure. NEP89 quenched the two films, and PET-MAD relaxed them, and then, with every mass set to 25 u, melted the middle of the stack at 5000 K, held it at 3200 K for 4.5 ps, cooled it to 1400 K in 9 ps and then to 100 K, and relaxed it. r²SCAN at 500 eV (PAW, Γ point, dipole correction) then relaxed it for up to 12 steps, towards 0.12 eV/Å. Atoms tagged 0 stayed where the potentials put them, and those tagged 2 moved as one body. The undoped stacks' and crystalline oxides' values were calculated beforehand in the DFT code, with the same PAW files. A threshold shift is the vacuum step of a blank, which is the same stack with a layer of HfO₂, less this stack's.", "check_against_measurements": "This method missed its check: for six elements, differences between mean shifts were 0.32 V off, where 0.25 was allowed and predicting no change gives 0.44. That supports a large change's direction, and not its size. The other quantities are unchecked. No measured shift was compared for Ge. No measured shift was compared for In.", "limits": "There is no silicon channel, gate metal or fixed charge, and the layer was put at the interface by hand. The potentials have no explicit long-range electrostatics. PET-MAD's energies favour large dipoles more than r²SCAN's do, so it probably exaggerates differences between layers. The slab's free faces can set its gap. The melt's height is fixed by an assumed volume for each oxide, which the added thickness mostly repeats.", "note": "This is one small glass. Its step scatters from glass to glass by 0.6 to 1.2 V, depending on the layer, so only the mean of many is a prediction. A state's shares are as the DFT code divides it among the atoms, and another division would give other shares.", "zero_of_the_shifts": "The blank only adds HfO₂ to HfO₂, which should shift nothing, yet its vacuum step lies 0.26 ± 0.05 V from that of the stack with no layer, for an unknown cause. So the zero of these shifts is unsure by about that much, and those from the blank were mostly more negative than the measured ones. This layer's mean shift is negative from the blank and positive from the stack with no layer, so the calculation doesn't show which way it moves a threshold.", "threshold_shift_of_all_cells_V": {"mean": -0.107, "standard_error": 0.071, "cells": 124, "mean_from_the_stack_with_no_layer": 0.168}, "r2SCAN": {"vacuum_step_hafnia_less_silica_eV": -2.242, "slab_gap_eV": 3.765, "highest_filled_state_shares": {"O": 0.96, "Si": 0.03, "Hf": 0.0, "Ge": 0.0, "In": 0.01}, "lowest_empty_state_shares": {"O": 0.56, "Si": 0.01, "Hf": 0.11, "Ge": 0.12, "In": 0.2}, "threshold_shift_V": 0.624, "largest_force_left_eV_per_angstrom": 0.112, "dopants": {"Ge": {"effective_coordination_number": 4.04, "oxygen_bond_angstrom": 1.76, "share_of_its_oxygens_on_Si": 0.14, "share_of_its_oxygens_on_Hf": 0.62}, "In": {"effective_coordination_number": 4.32, "oxygen_bond_angstrom": 2.092, "share_of_its_oxygens_on_Si": 0.29, "share_of_its_oxygens_on_Hf": 0.43}}, "Si_O_Si_bridges": 45, "oxygens_on_one_Si": 6, "O_O_bonds": 0}, "structure_from_the_learned_potentials": {"cell_angstrom": [10.5, 10.5, 29.0], "elements": "O O O O Si O Si O O O O O Si O O Si Si Si O Si Si O O O Si O Si O O Si O O O Si O O O O O Si Si O O Si O O O O O Si Si O O O O O O Si Si O Si O O O Si Si O O Si O O Si O O Hf Hf O O O O O O O O O Hf Hf O Hf O Hf Hf Hf Hf O O Hf O Hf O O O O O O O O Hf Hf O Hf Hf Hf O O O Hf O O O O O O Hf O Hf O O O O O O Hf Hf O O O Hf O O O O Hf Hf Ge In O O Ge O Ge O O O Ge O O O Ge O In O O O Ge O O", "tags": "10110000110111101011100100001110110111110001000101110100000011100101001011211212112221121211122221221211121222221122222121121111121221211112221211111111111111111111111", "positions_angstrom": [[4.098, 7.744, 10.585], [8.443, 6.073, 7.726], [6.178, 4.257, 11.99], [6.388, 7.665, 11.866], [9.724, 2.888, 8.208], [2.887, 0.908, 7.912], [4.263, 3.494, 6.88], [10.034, 6.24, 5.717], [0.749, 9.035, 10.065], [9.18, 8.598, 11.681], [4.219, 4.968, 6.213], [9.963, 6.385, 10.172], [3.445, 1.84, 9.176], [4.488, 5.224, 10.225], [1.067, 4.489, 11.498], [7.697, 0.242, 5.738], [0.356, 0.865, 12.879], [8.454, 5.959, 6.093], [7.133, 1.703, 10.692], [2.035, 3.156, 11.581], [4.647, 4.723, 11.766], [3.634, 6.554, 8.075], [2.22, 6.694, 5.911], [0.17, 0.727, 14.47], [1.938, 1.7, 6.826], [7.77, 4.581, 5.503], [6.352, 8.117, 5.997], [4.83, 7.526, 5.853], [7.669, 5.218, 10.016], [6.033, 0.516, 10.598], [8.71, 3.489, 11.66], [3.028, 2.708, 6.124], [8.904, 8.796, 8.866], [8.999, 5.567, 9.151], [8.655, 2.882, 7.02], [9.367, 1.959, 9.492], [4.4, 6.071, 12.664], [1.305, 2.141, 12.59], [2.274, 2.319, 10.206], [8.685, 2.019, 10.969], [7.491, 9.409, 8.381], [9.236, 10.458, 5.294], [0.541, 7.594, 7.811], [0.309, 8.679, 11.604], [6.641, 9.567, 5.265], [3.904, 3.24, 8.472], [10.012, 4.357, 8.842], [6.603, 9.867, 9.618], [6.643, 8.289, 7.58], [3.604, 6.468, 9.668], [7.676, 4.721, 11.573], [4.185, 8.452, 13.287], [7.672, 0.173, 7.372], [0.92, 7.219, 12.044], [0.144, 10.117, 7.579], [0.609, 8.67, 5.41], [5.844, 3.1, 6.709], [0.024, 8.908, 8.659], [0.727, 7.261, 6.211], [7.322, 1.73, 5.185], [0.86, 6.001, 10.942], [9.475, 1.059, 12.007], [2.048, 6.221, 9.91], [1.306, 0.767, 5.654], [0.179, 10.134, 5.948], [4.782, 7.562, 12.059], [0.671, 2.4, 7.627], [8.305, 5.88, 12.54], [3.73, 6.478, 6.477], [7.495, 7.1, 5.451], [4.65, 1.112, 9.959], [7.357, 3.101, 6.092], [8.212, 6.777, 19.061], [2.057, 9.146, 19.482], [7.386, 7.175, 23.387], [0.698, 3.507, 19.549], [0.048, 7.442, 18.013], [8.534, 1.926, 23.814], [4.825, 8.857, 20.161], [8.86, 3.677, 22.002], [7.868, 3.805, 19.531], [10.135, 8.88, 20.19], [3.284, 5.422, 23.812], [0.886, 3.673, 21.809], [0.847, 8.925, 23.767], [0.703, 0.205, 19.649], [9.858, 10.134, 15.856], [8.535, 8.924, 23.815], [5.971, 3.823, 19.596], [6.134, 3.678, 21.802], [3.633, 8.734, 18.189], [3.561, 2.086, 18.126], [1.053, 7.283, 19.745], [7.386, 3.675, 23.388], [3.29, 8.929, 23.811], [6.093, 8.927, 23.756], [4.726, 8.928, 22.281], [3.947, 5.73, 16.409], [9.977, 8.926, 22.292], [3.289, 1.926, 23.81], [5.924, 10.356, 12.025], [3.605, 3.675, 21.994], [1.958, 1.718, 19.27], [5.772, 9.034, 15.396], [6.43, 5.425, 18.106], [3.61, 7.176, 22.002], [2.977, 2.139, 16.281], [4.725, 1.927, 22.281], [7.389, 0.174, 23.388], [0.845, 1.927, 23.769], [9.977, 1.926, 22.293], [2.139, 3.674, 23.391], [5.874, 0.124, 19.626], [0.148, 8.33, 15.377], [8.858, 7.179, 21.996], [6.089, 5.426, 23.759], [2.139, 7.175, 23.392], [6.136, 7.174, 21.8], [0.888, 7.178, 21.808], [7.278, 9.133, 19.635], [3.609, 0.178, 21.994], [10.146, 3.78, 17.974], [2.68, 6.746, 18.67], [2.144, 0.175, 23.393], [6.962, 1.136, 18.271], [6.196, 7.141, 19.524], [8.32, 0.855, 15.778], [10.122, 1.863, 20.194], [4.964, 2.0, 20.091], [0.841, 5.43, 23.76], [4.298, 0.181, 18.257], [8.531, 5.428, 23.811], [4.723, 5.425, 22.283], [5.77, 4.73, 16.278], [6.093, 1.928, 23.755], [5.372, 7.827, 17.886], [0.182, 5.449, 20.097], [8.519, 4.894, 17.98], [2.966, 8.568, 16.393], [8.862, 0.175, 22.002], [0.888, 0.174, 21.812], [6.137, 0.175, 21.802], [8.848, 8.622, 18.595], [9.973, 5.429, 22.287], [8.012, 7.603, 12.484], [5.213, 10.293, 13.859], [5.658, 1.343, 15.666], [10.2, 10.266, 17.88], [7.182, 7.989, 15.491], [5.062, 5.515, 20.208], [4.183, 2.227, 15.017], [2.442, 4.043, 18.421], [8.953, 6.069, 16.282], [4.898, 3.778, 14.769], [7.117, 1.718, 16.625], [3.506, 3.637, 12.117], [0.932, 9.9, 12.441], [5.036, 3.374, 17.768], [10.484, 6.886, 16.286], [3.764, 1.184, 13.739], [4.202, 7.513, 15.191], [8.238, 8.754, 16.673], [8.14, 8.33, 14.074], [1.295, 5.721, 16.236], [2.56, 5.481, 17.42], [6.278, 6.483, 15.32], [7.457, 3.495, 16.572]]}, "structure_after_r2SCAN": {"cell_angstrom": [10.5, 10.5, 29.0], "elements": "O O O O Si O Si O O O O O Si O O Si Si Si O Si Si O O O Si O Si O O Si O O O Si O O O O O Si Si O O Si O O O O O Si Si O O O O O O Si Si O Si O O O Si Si O O Si O O Si O O Hf Hf O O O O O O O O O Hf Hf O Hf O Hf Hf Hf Hf O O Hf O Hf O O O O O O O O Hf Hf O Hf Hf Hf O O O Hf O O O O O O Hf O Hf O O O O O O Hf Hf O O O Hf O O O O Hf Hf Ge In O O Ge O Ge O O O Ge O O O Ge O In O O O Ge O O", "tags": "10110000110111101011100100001110110111110001000101110100000011100101001011211212112221121211122221221211121222221122222121121111121221211112221211111111111111111111111", "positions_angstrom": [[3.919, 7.744, 10.598], [8.443, 6.073, 7.726], [6.059, 4.247, 11.985], [6.192, 7.719, 11.818], [9.724, 2.888, 8.208], [2.887, 0.908, 7.912], [4.263, 3.494, 6.88], [10.034, 6.24, 5.717], [0.659, 9.047, 10.116], [9.052, 8.555, 11.747], [4.219, 4.968, 6.213], [9.876, 6.368, 10.2], [3.41, 1.85, 9.172], [4.385, 5.225, 10.229], [0.998, 4.485, 11.504], [7.697, 0.242, 5.738], [0.165, 0.885, 12.874], [8.454, 5.959, 6.093], [7.052, 1.772, 10.577], [1.942, 3.137, 11.562], [4.529, 4.727, 11.767], [3.634, 6.554, 8.075], [2.22, 6.694, 5.911], [-0.187, 0.919, 14.446], [1.938, 1.7, 6.826], [7.77, 4.581, 5.503], [6.352, 8.117, 5.997], [4.83, 7.526, 5.853], [7.607, 5.179, 9.994], [5.997, 0.547, 10.563], [8.601, 3.495, 11.682], [3.028, 2.708, 6.124], [8.9, 8.794, 8.861], [8.956, 5.539, 9.152], [8.655, 2.882, 7.02], [9.35, 1.984, 9.497], [4.261, 6.068, 12.66], [1.168, 2.11, 12.534], [2.22, 2.322, 10.182], [8.594, 2.051, 10.931], [7.491, 9.409, 8.381], [9.236, 10.458, 5.294], [0.541, 7.594, 7.811], [0.179, 8.668, 11.644], [6.641, 9.567, 5.265], [3.904, 3.24, 8.472], [10.012, 4.357, 8.842], [6.602, 9.874, 9.63], [6.643, 8.289, 7.58], [3.504, 6.464, 9.658], [7.557, 4.72, 11.563], [3.98, 8.52, 13.252], [7.672, 0.173, 7.372], [0.846, 7.218, 12.045], [0.144, 10.117, 7.579], [0.609, 8.67, 5.41], [5.844, 3.1, 6.709], [0.024, 8.908, 8.659], [0.727, 7.261, 6.211], [7.322, 1.73, 5.185], [0.787, 5.996, 10.942], [9.322, 1.036, 11.95], [1.945, 6.19, 9.868], [1.306, 0.767, 5.654], [0.179, 10.134, 5.948], [4.594, 7.568, 12.076], [0.671, 2.4, 7.627], [8.098, 5.908, 12.546], [3.73, 6.478, 6.477], [7.495, 7.1, 5.451], [4.584, 1.089, 9.964], [7.357, 3.101, 6.092], [7.498, 7.267, 19.069], [1.374, 9.583, 19.538], [6.684, 7.636, 23.457], [-0.004, 3.961, 19.597], [-0.666, 7.84, 18.093], [7.832, 2.386, 23.885], [4.15, 9.297, 20.224], [8.158, 4.138, 22.072], [7.194, 4.31, 19.636], [9.436, 9.329, 20.25], [2.582, 5.883, 23.882], [0.185, 4.134, 21.879], [0.146, 9.386, 23.837], [0.036, 0.655, 19.732], [9.361, 10.572, 15.912], [7.834, 9.384, 23.885], [5.28, 4.283, 19.672], [5.433, 4.138, 21.872], [2.958, 9.167, 18.24], [2.883, 2.482, 18.203], [0.365, 7.737, 19.811], [6.685, 4.136, 23.458], [2.588, 9.39, 23.881], [5.392, 9.388, 23.826], [4.024, 9.388, 22.352], [3.274, 6.085, 16.439], [9.276, 9.387, 22.363], [2.587, 2.387, 23.881], [5.905, 10.5, 12.049], [2.904, 4.136, 22.064], [1.269, 2.165, 19.346], [5.487, 9.243, 15.387], [5.723, 5.819, 18.174], [2.908, 7.637, 22.072], [2.444, 2.283, 16.336], [4.024, 2.388, 22.351], [6.688, 0.635, 23.458], [0.143, 2.388, 23.84], [9.275, 2.387, 22.364], [1.437, 4.135, 23.462], [5.219, 0.572, 19.696], [-0.357, 8.749, 15.459], [8.157, 7.64, 22.066], [5.387, 5.887, 23.829], [1.437, 7.636, 23.462], [5.434, 7.635, 21.87], [0.186, 7.639, 21.878], [6.594, 9.569, 19.68], [2.907, 0.639, 22.065], [9.445, 4.269, 18.035], [1.968, 7.177, 18.698], [1.442, 0.636, 23.463], [6.394, 1.553, 18.386], [5.504, 7.593, 19.591], [7.949, 1.432, 15.902], [9.432, 2.322, 20.256], [4.278, 2.443, 20.164], [0.14, 5.891, 23.83], [3.664, 0.597, 18.348], [7.83, 5.889, 23.881], [4.021, 5.886, 22.354], [5.057, 5.016, 16.323], [5.391, 2.389, 23.825], [4.674, 8.227, 17.95], [-0.527, 5.902, 20.171], [7.8, 5.363, 18.089], [2.455, 8.983, 16.399], [8.16, 0.636, 22.072], [0.186, 0.635, 21.882], [5.435, 0.636, 21.872], [8.172, 9.117, 18.617], [9.271, 5.89, 22.357], [7.791, 7.631, 12.491], [4.98, 10.417, 13.769], [5.236, 1.571, 15.788], [9.618, 10.698, 17.958], [6.867, 8.071, 15.536], [4.356, 5.965, 20.279], [3.717, 2.291, 15.122], [1.743, 4.451, 18.436], [8.195, 6.663, 16.291], [4.254, 3.924, 14.898], [6.621, 2.118, 16.735], [3.416, 3.603, 12.108], [0.736, 9.889, 12.543], [4.353, 3.756, 17.867], [9.844, 7.338, 16.357], [3.415, 1.184, 13.86], [3.8, 7.928, 15.312], [7.744, 9.225, 16.65], [7.761, 8.371, 14.07], [0.562, 6.095, 16.321], [1.881, 5.902, 17.452], [5.702, 6.71, 15.404], [6.815, 3.914, 16.704]]}, "run_times": ["melt and quench of 2 cells with the learned potential PET-MAD, 64 runs (167 atoms): 2,345 to 8,513 s each on 4 vCPUs (AMD EPYC, Intel Xeon).", "r²SCAN relaxation, 126 runs (167 atoms): 116 to 744 s each on 16 vCPUs (AMD EPYC, Intel Xeon).", "HSE06 single point, 4 runs (167 atoms): 436 to 985 s each on 16 vCPUs (AMD EPYC, Intel Xeon).", "r²SCAN relaxation (167 atoms): 988 s on 16 vCPUs (Intel Xeon)."]}